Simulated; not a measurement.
{"formula": "Ba3YPtRuO9", "space_group": "C2/m", "property": "dielectric response", "method": {"name": "r²SCAN finite displacements for the vibrations and the Born charges, by forces and Berry phases, and HSE06 perturbation theory for the electronic permittivity, at 0 K, in its magnetic order", "program": "dft", "known_error": "In our tests of this method on magnetic insulators in which HSE06 gave a value, most of them with a U, the electronic permittivity was typically 5% from the measured one (12 crystals, whose mean errors reached 10%), and the static one typically 7% (15, many measured at room temperature, whose mean errors reached 21%), but no tested crystal had a moment on a 4d or 5d metal."}, "notes": ["Perturbation theory here doesn't take r²SCAN with spin, so the electronic permittivity is HSE06's, on the same structure.", "The indices and the reflectance, at normal incidence, hold well below the gap and above the vibrations, and the polarisability is by Clausius and Mossotti's relation. A single permittivity is a mean over directions, and the single index and the reflectance follow from the mean electronic permittivity. The principal indices are listed lowest first, and the birefringence is their spread.", "Tensors have x along a and y in the plane of a and b, and a Born tensor is that of the atom at its site's listed position, with a row for each direction of the field. An element's sites are numbered in the structure's order.", "The listed frequencies are harmonic, at Γ and transverse, with each degenerate set given once. Stability away from Γ wasn't calculated.", "The values leave out spin–orbit coupling.", "The remaining notes are on the crystal's structure and ground state.", "With spin–orbit coupling a gap in r²SCAN is usually too narrow, so it needn't be nearer the real one than the gap without.", "The magnetic orders were compared without spin–orbit coupling, which is strong on Ru, and can change which is lowest.", "r²SCAN can choose the wrong magnetic order, or give one to a crystal that really has none."], "caution": "Some of these results are doubtful; see the notes after them.", "structure": {"cell": {"a": 10.204, "b": 5.895, "c": 14.769, "beta": 91.3}, "sites": [["Ba", "4i", 0.0027, 0, 0.242], ["Ba", "4i", 0.3303, 0, 0.3988], ["Ba", "4i", 0.3365, 0, 0.0847], ["Y", "2a", 0, 0, 0], ["Y", "2c", 0, 0, 0.5], ["Pt", "4i", 0.3282, 0, 0.8365], ["Ru", "4i", 0.3394, 0, 0.656], ["O", "4i", 0.1658, 0, 0.9079], ["O", "4i", 0.1904, 0, 0.5752], ["O", "4i", 0.4841, 0, 0.7517], ["O", "8j", 0.075, 0.2634, 0.4088], ["O", "8j", 0.096, 0.2622, 0.0834], ["O", "8j", 0.2424, 0.2746, 0.2592]], "relaxed_in": "r²SCAN", "starting_structure": "a calculated one from the Materials Project"}, "values": {"static_permittivity": 21.7, "electronic_permittivity": 4.82, "ionic_permittivity": 16.9, "refractive_index": 2.19, "principal_refractive_indices": [2.118, 2.119, 2.339], "birefringence": 0.22, "reflectance_below_the_gap": 0.14, "electronic_polarisability_Å3_per_formula_unit": 29.7, "static_permittivity_tensor": [[18.8, 0, -0.9], [0, 19.3, 0], [-0.9, 0, 27.0]], "electronic_permittivity_tensor": [[4.49, 0, -0.01], [0, 4.49, 0], [-0.01, 0, 5.47]], "born_charges_e": [{"site": "Ba1", "mean": 2.57, "tensor": [[2.88, 0, 0.22], [0, 2.95, 0], [0.06, 0, 1.89]]}, {"site": "Ba2", "mean": 2.84, "tensor": [[2.95, 0, 0.01], [0, 2.97, 0], [-0.02, 0, 2.61]]}, {"site": "Ba3", "mean": 3.06, "tensor": [[2.94, 0, 0.04], [0, 2.9, 0], [0, 0, 3.34]]}, {"site": "Y1", "mean": 5.42, "tensor": [[4.73, 0, -0.12], [0, 4.8, 0], [0.19, 0, 6.74]]}, {"site": "Y2", "mean": 5.7, "tensor": [[5.57, 0, -0.55], [0, 5.57, 0], [0.27, 0, 5.96]]}, {"site": "Pt", "mean": 2.3, "tensor": [[2.06, 0, -0.02], [0, 2.01, 0], [-0.09, 0, 2.84]]}, {"site": "Ru", "mean": 5.11, "tensor": [[4.24, 0, -0.2], [0, 4.28, 0], [-0.24, 0, 6.82]]}, {"site": "O1", "mean": -2.45, "tensor": [[-2.86, 0, 0.84], [0, -1.53, 0], [1.65, 0, -2.96]]}, {"site": "O2", "mean": -2.67, "tensor": [[-3.45, 0, -1.35], [0, -1.61, 0], [-1.73, 0, -2.96]]}, {"site": "O3", "mean": -1.98, "tensor": [[-2.57, 0, 0.03], [0, -1.2, 0], [-0.07, 0, -2.16]]}, {"site": "O4", "mean": -2.75, "tensor": [[-2.29, -1.01, 0.87], [-0.93, -3.19, 1.2], [0.9, 1.45, -2.78]]}, {"site": "O5", "mean": -2.44, "tensor": [[-1.82, -0.47, -0.39], [-0.52, -2.47, -0.75], [-0.8, -1.45, -3.02]]}, {"site": "O6", "mean": -1.98, "tensor": [[-1.56, 0.65, -0.09], [0.63, -2.31, 0.24], [0.01, 0.16, -2.08]]}], "infrared_active_frequencies_cm-1": [42, 49, 70, 82, 83, 90, 97, 99, 107, 108, 114, 122, 159, 183, 189, 195, 214, 218, 228, 231, 231, 258, 260, 268, 277, 283, 283, 296, 302, 317, 357, 359, 366, 424, 428, 485, 517, 520, 578, 608, 610, 657, 663, 665, 746], "permittivity_that_each_adds": [0.16, 0.01, 2.78, 1.24, 0.0, 0.26, 0.84, 0.79, 1.42, 2.22, 1.04, 0.02, 0.21, 0.04, 0.01, 0.01, 0.3, 0.45, 0.35, 0.24, 0.79, 0.16, 0.05, 0.01, 0.08, 0.14, 0.04, 0.01, 0.09, 0.72, 0.08, 0.08, 0.01, 0.0, 0.0, 0.52, 0.31, 0.29, 0.01, 0.21, 0.2, 0.38, 0.16, 0.13, 0.0], "other_optical_frequencies_cm-1": [56, 61, 65, 68, 72, 77, 79, 94, 99, 101, 102, 113, 113, 119, 135, 149, 156, 168, 231, 251, 254, 261, 308, 311, 328, 332, 345, 355, 356, 371, 426, 429, 519, 520, 534, 579, 614, 615, 672, 674, 767, 803], "highest_polar_longitudinal_frequency_cm-1": 768}, "ground_state": {"method": "r²SCAN", "program": "dft", "energy_above_hull_meV_per_atom": 8, "magnetic_order": "antiferromagnetic"}, "notes_on_the_results": {"notes": ["Of the 16.9 that the ions add to the mean permittivity, 2.78 comes from the vibration at 70 cm⁻¹ (kinetic energy 78% Ba), 2.22 from that at 108 cm⁻¹ (58% Ba, 24% O and 12% Ru) and 1.42 from that at 107 cm⁻¹ (64% Ba and 20% Pt). The lowest vibration that adds 0.1 or more is at 42 cm⁻¹ (41% Ba, 25% O, 14% Y and 10% Ru), and adds 0.16. The polar vibrations' mean frequency, weighted by what each adds and taken over inverse squares, is 105 cm⁻¹.", "The lowest optical vibration's kinetic energy is 41% Ba, 25% O, 14% Y and 10% Ru, and the highest one's 95% O.", "Where the gap without exact exchange is narrow or closed, as it is here, HSE06's electronic permittivity can be far off.", "The structure's symmetry forbids piezoelectricity.", "For comparison, the crystal was relaxed again and calculated wholly in PBEsol, with a U of 3.5 eV on Ru. Its volume there is 2.1% smaller. Its gap on the k-mesh is then 0.47 eV. That gives a mean electronic permittivity of 6.53 and a static one of 23.8, with the lowest vibration at 39 cm⁻¹. That relaxation, and any run in PBEsol with phonons or Berry phases, count in this record's times, but not in its values.", "The remaining notes are on the crystal's structure and ground state.", "The crystal's relaxation began in space group P-3m1 with 30 atoms in the primitive cell, and didn't keep that symmetry.", "The ground state's band edges weren't searched for again with spin–orbit coupling, so its gap with that may be too wide.", "Without a U, the gap in r²SCAN of a compound with moments on an open d shell can be several times too narrow."]}, "run_times": {"this_property": ["r²SCAN finite-difference Γ-point phonons with their ground state (60 atoms, 48 k-points, spin-polarised): 3.9 h on 16 vCPUs (Intel Xeon).", "r²SCAN single point with Berry-phase polarisation, 55 runs (60 atoms, 84 k-points, spin-polarised): 77 s to 11 min each on 16 vCPUs, summing to 4.5 h.", "HSE06 single point (60 atoms, 12 k-points, spin-polarised): 3.4 min on 16 vCPUs (Intel Xeon).", "HSE06 DFPT permittivity and Born charges with their ground state (60 atoms, 12 k-points, further k-points of its own for the field's response, spin-polarised): 69 min on 32 vCPUs (Intel Xeon).", "PBEsol+U single point, 3 runs (60 atoms, spin-polarised): from 29 s (48 k-points) to 61 s (64 k-points) on 16 vCPUs, summing to 2.0 min.", "PBEsol+U relaxation (60 atoms, 24 k-points, spin-polarised, 7 steps): 63 s on 16 vCPUs (Intel Xeon).", "PBEsol+U single point with band energies, 3 runs (60 atoms, 48 k-points, spin-polarised): from 33 s (bands at 10 k-points) to 2.9 min (bands at 52 k-points) on 16 vCPUs, summing to 5.0 min.", "PBEsol+U DFPT Γ-point phonons, permittivity and Born charges with their ground state (60 atoms, 48 k-points, further k-points of its own for the field's response, spin-polarised): 2.5 h on 16 vCPUs (Intel Xeon).", "Together these used 215 vCPU-hours."]}}